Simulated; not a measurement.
{"formula": "C20H12Cl4N2O2", "space_group": "P-1", "property": "spin–orbit splittings at the band edges", "method": {"name": "r²SCAN with spin–orbit coupling", "program": "dft", "known_error": "In our tests on 11 semiconductors with no atom heavier than tellurium, r²SCAN's split-off energies were typically 5% under the measured ones (in Carrier and Wei, arXiv:cond-mat/0403409), while its gaps are usually too narrow, and its spin splittings have had only one test against measurement (Sakano et al., arXiv:1205.3005)."}, "notes": ["The bands, and so the gap, were made self-consistent with spin–orbit coupling, with no atom moved.", "The crystal has an inversion, which with time reversal keeps every level twofold, so no band's spins are split.", "Coordinates of k are in the reciprocal axes of the conventional cell.", "The remaining notes are on the crystal's structure and ground state.", "In a crystal of molecules, the gap in r²SCAN+rVV10 was typically 35 to 45% narrower than by G₀W₀ in our tests."], "values": {"r²SCAN_gap_without_the_coupling_eV": 3.45, "r²SCAN_gap_with_the_coupling_eV": 3.45, "valence_top_at": "near k = (0.42, −0.19, 0.4)", "conduction_bottom_at": "zone-boundary point k = (0.5, 0, 0.5)", "valence_spin_splitting_meV": 0, "valence_spin_splitting_coefficient_α_eV_Å": 0, "conduction_spin_splitting_meV": 0, "conduction_spin_splitting_coefficient_α_eV_Å": 0}, "structure": {"cell": {"a": 7.189, "b": 8.231, "c": 8.686, "alpha": 73.85, "beta": 67.6, "gamma": 79.12}, "sites": [["C", "2i", 0.0009, 0.0111, 0.2324], ["C", "2i", 0.0699, 0.3076, 0.1406], ["C", "2i", 0.0799, 0.6622, 0.7112], ["C", "2i", 0.1105, 0.143, 0.1122], ["C", "2i", 0.1481, 0.9556, 0.6199], ["C", "2i", 0.193, 0.7921, 0.587], ["C", "2i", 0.2655, 0.1092, 0.9617], ["C", "2i", 0.4015, 0.6289, 0.0851], ["C", "2i", 0.4237, 0.651, 0.9145], ["C", "2i", 0.4776, 0.4782, 0.1712], ["H", "2i", 0.0313, 0.8837, 0.2113], ["H", "2i", 0.1567, 0.4092, 0.0488], ["H", "2i", 0.3272, 0.7295, 0.1519], ["H", "2i", 0.3652, 0.7696, 0.8486], ["H", "2i", 0.411, 0.8474, 0.3671], ["H", "2i", 0.4599, 0.4632, 0.3041], ["O", "2i", 0.3319, 0.7531, 0.4469], ["N", "2i", 0.3909, 0.0814, 0.8383], ["Cl", "2i", 0.1326, 0.4618, 0.6712], ["Cl", "2i", 0.2794, 0.1186, 0.4682]], "relaxed_in": "r²SCAN+rVV10", "starting_structure": "a measured one from the Crystallography Open Database"}, "ground_state": {"method": "r²SCAN+rVV10", "program": "dft", "energy_above_hull_meV_per_atom": 329, "magnetic_order": "none"}, "notes_on_the_results": {"notes": ["Without the coupling, neither edge is a threefold level that lies clear of the other bands, so no split-off energy is given.", "The remaining notes are on the crystal's structure and ground state.", "Its volume ends 6% smaller than in the measured structure from which it began. The calculation leaves out thermal and zero-point expansion."]}, "run_times": {"this_property": ["r²SCAN single point, 2 runs (40 atoms): 12 s (24 k-points) and 23 s (96 k-points) on 16 vCPUs (Intel Xeon).", "r²SCAN single point with band energies, 2 runs (40 atoms, 24 k-points): 16 s (bands at 38 k-points) and 34 s (bands at 117 k-points) on 16 vCPUs (Intel Xeon).", "r²SCAN+SOC single point with band energies (40 atoms, 24 k-points, with a search for the band edges over many further k-points): 16 s on 16 vCPUs (AMD EPYC).", "Together these used 27 vCPU-minutes."]}}